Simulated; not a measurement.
{"formula": "Ta2Nb2Rh", "space_group": "I4/mmm", "property": "relaxed structure and formation energy", "method": {"name": "r²SCAN", "program": "dft", "known_error": "On alloys and other crystals with few anions or none in our tests, it missed measured formation enthalpies by 0.05 eV per atom and volumes by 1.5% on average. Its competing phases and elements may have used any of our builds. Put on one zero, their energies agreed within 0.13 meV per atom in nine of ten, but about one magnetic run in fifty ended in another state."}, "notes": ["A learned potential took the relaxation's first steps, and DFT finished it. No distortion of lower symmetry was looked for, except any that an order of spins or orbitals brings, so the crystal may be unstable against one.", "The values with spin–orbit coupling rest on a further run, with no atom moved. All the others leave it out.", "The hull is built from a list of measured and predicted phases of these elements, in the same method. Most of those were relaxed by a learned potential and then loosely by DFT, which in a few left the potential's cell as it was.", "In our tests the cohesive energies of 22 transition metals missed by 0.4 eV per atom on average, and a compound carries its elements' errors in proportion.", "The states at the Fermi level are averaged over about 0.1 eV.", "The formation energy is relative to bcc Ta, bcc Nb and fcc Rh.", "Our list of phases has no other structure of this formula, so none was compared."], "values": {"formation_energy_eV_per_atom": -0.251, "energy_above_hull_meV_per_atom": 35, "cohesive_energy_eV_per_atom": 7.09, "band_gap_eV": 0.0, "states_at_fermi_level_per_eV_per_atom": 0.61, "unenhanced_sommerfeld_coefficient_mJ_per_K2_per_mol_of_atoms": 1.44, "density_g_per_cm3": 12.64, "volume_Å3_per_atom": 17.09, "magnetic_order": "none", "formation_energy_with_spin_orbit_eV_per_atom": -0.255, "band_gap_with_spin_orbit_eV": 0.0, "states_at_fermi_level_with_spin_orbit_per_eV_per_atom": 0.63, "dimensions_of_bonding": 3, "is_polar": false, "nearest_neighbours_Å": {"Ta–Rh": 2.78, "Nb–Nb": 2.81}, "neighbours": {"Ta": "4 Rh at 2.78 Å, 5 Nb (4 at 2.84 and 1 at 3.27 Å) and 5 Ta (1 at 3.12 and 4 at 3.26 Å)", "Nb": "8 Nb (4 at 2.81 and 4 at 3.26 Å), 5 Ta (4 at 2.84 and 1 at 3.27 Å) and 1 Rh at 3.23 Å", "Rh": "8 Ta at 2.78 Å, 2 Nb at 3.23 Å and 4 Rh at 3.26 Å"}, "lowest_mixture_of_other_formulas": [{"formula": "Ta2NbRh", "space_group": "Ama2", "share_of_atoms": 0.64, "formation_energy_eV_per_atom": -0.349, "structure_is_from": "OQMD"}, {"formula": "Ta4Nb4Rh", "space_group": "I4/mmm", "share_of_atoms": 0.18, "formation_energy_eV_per_atom": -0.186, "structure_is_from": "Alexandria"}, {"formula": "Nb8Rh", "space_group": "I4/mmm", "share_of_atoms": 0.18, "formation_energy_eV_per_atom": -0.157, "structure_is_from": "OQMD"}], "energy_above_that_mixture_meV_per_atom": 35}, "structure": {"cell": {"a": 3.256, "c": 16.116}, "sites": [["Ta", "4e", 0, 0, 0.4033], ["Nb", "4e", 0, 0, 0.2003], ["Rh", "2a", 0, 0, 0]], "relaxed_in": "r²SCAN", "before_relaxation": {"source": "a calculated one from the Alexandria database", "space_group": "I4/mmm", "cell": {"a": 3.279, "c": 16.185}, "sites": [["Ta", "4e", 0, 0, 0.4031], ["Nb", "4e", 0, 0, 0.2002], ["Rh", "2a", 0, 0, 0]]}}, "notes_on_the_results": {"notes": ["No lower state came from starting with parallel or opposed spins."]}, "run_times": {"relaxation_and_ground_state": ["The learned potential PET-MAD, first guess at the structure, which DFT may not use (5 atoms): 11 s on 4 vCPUs (AMD EPYC).", "r²SCAN single point, 9 runs: from 4 s (5 atoms, 100 k-points, spin-polarised) to 26 s (10 atoms, 256 k-points, spin-polarised, light settings) on 4 vCPUs (AMD EPYC), summing to 1.9 min.", "r²SCAN single point (10 atoms, 288 k-points, spin-polarised, light settings): 11 s on 16 vCPUs (AMD EPYC).", "r²SCAN relaxation, 2 runs (5 atoms): 16 s (512 k-points, 6 steps) and 17 s (1,125 k-points, 4 steps) on 4 vCPUs (AMD EPYC).", "r²SCAN single point with band energies (5 atoms, 576 k-points, bands at 223 k-points): 10 s on 4 vCPUs (AMD EPYC).", "r²SCAN single point with density of states (5 atoms, 243 k-points, 1,944-point k-mesh for the density of states): 13 s on 4 vCPUs (AMD EPYC).", "r²SCAN+SOC single point with density of states (5 atoms, 243 k-points, 1,944-point k-mesh for the density of states): 11 s on 16 vCPUs (AMD EPYC).", "Together these used 18 vCPU-minutes."]}}